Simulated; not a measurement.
{"formula": "K2HgBrCl3", "space_group": "R-3m", "property": "refractive index and optical absorption", "method": {"name": "r²SCAN+rVV10 by independent particles, moved to HSE06's gap, without excitons, local fields, phonons or spin–orbit coupling", "program": "dft", "known_error": "In our tests on 54 crystals with direct gaps over 1.2 eV, it missed the refractive index measured below the gap by 3% on average, while Abbe numbers were about a quarter too high, and absorption near the edge was often only half the measured."}, "notes": ["If p, d or f levels of Hg form a band edge, spin–orbit coupling mixes them, which can shrink the spread between polarisations.", "The onsets share the error of HSE06's gap. In our tests on 150 semiconductors to which it gave 1 to 4 eV, HSE06 missed the measured gap by 0.3 eV on average, and was up to about 1 eV too narrow in ionic ones.", "The remaining notes are on the crystal's structure and ground state.", "The gap of a halide in r²SCAN+rVV10 is typically 25 to 35% too narrow, by our tests.", "With spin–orbit coupling a gap in r²SCAN+rVV10 is usually too narrow, so it needn't be nearer the real one than the gap without."], "caution": "Some of these results are doubtful; see the notes after them.", "values": {"refractive_index_at_long_wavelengths": 1.69, "electronic_permittivity": 2.85, "refractive_index_at_589_nm": 1.73, "refractive_index_at_589_nm_by_polarisation": {"across c": 1.71, "along c": 1.75}, "birefringence_at_long_wavelengths": 0.034, "birefringence_at_589_nm": 0.042, "abbe_number": 24, "onset_of_direct_absorption_at_1_per_μm_eV": 3.92, "onset_above_band_gap_eV": 0.04, "onset_of_direct_absorption_at_10_per_μm_eV": 4.68, "direct_absorption_at_589_nm_per_μm": 0, "efficiency_of_an_ideal_solar_cell_0.5_μm_thick_by_direct_absorption_percent": 0.1}, "structure": {"cell": {"a": 8.505, "c": 21.884}, "sites": [["K", "3a", 0, 0, 0], ["K", "9d", 0.5, 0, 0.5], ["Hg", "6c", 0, 0, 0.3814], ["Br", "6c", 0, 0, 0.2612], ["Cl", "18h", 0.163, 0.837, 0.582]], "relaxed_in": "r²SCAN+rVV10", "starting_structure": "a calculated one from the Alexandria database"}, "ground_state": {"method": "r²SCAN+rVV10", "program": "dft", "energy_above_hull_meV_per_atom": 74, "magnetic_order": "none"}, "notes_on_the_results": {"notes": ["Every transition is moved up by 0.88 eV, which makes the least direct gap 3.87 eV, as in HSE06. That is also its band gap.", "The transition across r²SCAN+rVV10's least direct gap, at Γ, is allowed: its Kane energy 2|p|²/m is 1.37 eV, as a mean over polarisations (2.1 across c and 0.00 along c). That is summed over the 2 transitions within about 0.03 eV of the lowest.", "Some polarisation reaches 1 per μm at 3.90 eV, and at 4.06 eV all of them do, a spread of 0.16 eV. By axis, it is first reached at 3.90 eV across c and 4.06 eV along c.", "Up to 11 eV, the mean ε₂, smoothed by 0.1 eV, has peaks of 3.4 at 5.2 eV, 2.0 at 6.3 eV and 4.8 at 9.8 eV.", "Spin–orbit coupling, which is left out, narrows the least direct gap by 0.12 eV, and may move the onsets by as much."]}, "run_times": {"this_property": ["HSE06 single point with band energies (14 atoms, 3×3×3 k-mesh, bands at 3 k-points): 16 s on 16 vCPUs (AMD EPYC).", "r²SCAN+rVV10 single point with independent-particle optics (14 atoms, 50 k-points, 145 bands, k·p interpolation between the k-points): 25 s on 4 vCPUs (AMD EPYC).", "r²SCAN+rVV10 single point with independent-particle optics (14 atoms, 50 k-points, 1 k-point for the optics, 33 empty bands): 16 s on 4 vCPUs (AMD EPYC).", "Together these used 7.0 vCPU-minutes."]}}